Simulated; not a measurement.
{"formula": "SrCaSn6", "space_group": "R-3m", "property": "Bader charges", "method": {"name": "r²SCAN, with Bader's analysis of the density", "program": "our DFT code", "known_error": "In our tests on over 100 crystals, our DFT code's and VASP's mean charges of an element differed by 0.01 e in the median, and by about 0.3 e at most, in perchlorates, where our DFT code's match a calculation with all the electrons."}, "notes": ["A Bader charge is not an oxidation state: in a salt it's usually smaller, and in an alloy it also counts how the atoms share the space.", "Our own script averages the atoms' charges, and gives any maximum of the density on a bond between two like atoms of a non-metal or metalloid to those atoms.", "Electrons between the atoms, as in an electride, count as an atom's unless the density has a maximum there.", "The values leave out spin–orbit coupling.", "The remaining notes are on the crystal's structure and ground state.", "r²SCAN puts grey tin, the reference for Sn, about 0.1 eV per atom too far below white tin, the metal (against the real difference in Mehl et al., arXiv:2010.07168). So a metal's formation energy can be about 0.1 eV too high for each Sn atom, as our fit to measured intermetallics also finds, with a wide scatter. That changes its energy above the hull only where elemental Sn is a competing phase."], "structure": {"cell": {"a": 6.802, "c": 34.374}, "sites": [["Sr", "6c", 0, 0, 0.2009], ["Ca", "6c", 0, 0, 0.3617], ["Sn", "18h", 0.1494, 0.8506, 0.954], ["Sn", "18h", 0.1547, 0.8453, 0.5489]], "relaxed_in": "r²SCAN", "starting_structure": "a calculated one, made by putting other elements into a structure from the Materials Project or the Crystallography Open Database and relaxing it with the learned potential PET-OMat"}, "values": {"mean_charges_e": {"Sr": 1.34, "Ca": 1.37, "Sn": -0.45}, "mean_basin_volumes_Å3": {"Sr": 20.0, "Ca": 15.4, "Sn": 32.4}}, "ground_state": {"method": "r²SCAN", "program": "our DFT code", "energy_above_hull_meV_per_atom": 73, "magnetic_order": "none"}, "run_times": {"this_property": ["Our DFT code, r²SCAN single point with Bader charges (16 atoms, 242 k-points): 13 s on 16 vCPUs (Intel Xeon)."]}}